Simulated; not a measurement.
{"material": "amorphous Ge₁₇In₁₁Te₄₆Se₂₆", "family": "selector and phase-change alloys", "design": {"base": "Te", "second": "Se", "second_percent": 26, "third": "Ge", "third_percent": 17, "fourth": "In", "fourth_percent": 11}, "nominal_atomic_percent": {"Ge": 17.0, "In": 11.0, "Se": 26.0, "Te": 46.0}, "method": "One cell of this glass, which learned potentials quenched from the melt and DFT then relaxed. One cell's values scatter about the glass's. The melts were cooled under a load, which was chosen to bring six trial glasses near their measured densities. So fast a quench leaves more disorder than a real glass has, and the composition may really crystallise or unmix. VASP then calculated the cells in r²SCAN+rVV10 at one k-point, without spin. A cell counts as relaxed if no force is over 0.15 eV/Å. A learned potential proposes how the ions follow a strain or a field, and directions in which it slides are pinned. That can leave one cell's modulus a fifth too high. The moduli are Voigt's averages, an upper bound. Neighbours are counted within 0.4 Å of the sum of their covalent radii but not across four-membered rings, and their means are over the atoms. The mean bond length averages each kind of bond's median. The formation energy is from the elements' crystals and molecules, whose runs had their own cutoff and k-meshes, with no correction. The electrons' responses are plain r²SCAN's. The spectrum is of independent electrons on a finer mesh, with the empty bands raised by HSE06's shift. Tauc's line is fitted where α is 100,000 to 400,000 per cm. The index is at 1550 nm, from that spectrum alone. The index leaves out the defects' absorption, below the Tauc gap or under 0.25 eV in r²SCAN. A nearly gapless cell's index can be a fifth from the others'.", "check_against_measurements": {"summary": "Against measurements on chalcogenide films and glasses, this method's mean error, and its root-mean-square error in a change, were: density 3% low and 4% (32 cases, and 1 with no value); Young's modulus 14% low and 20% (32 cases); index 7% high and 11% (18 cases); dielectric constant κ 4% high and 24% (8 cases, and 2 with no value); Tauc gap 22% low and 29% (27 cases). Over amorphous materials of all sorts, they were 1% high and 2% for 50 bond lengths, and 1% high and 13% for 53 coordination numbers. Between like materials the Tauc gap did no better than predicting no change. There were too few cases to judge dielectric constant κ. No formation energy or thermal conductivity was compared.", "properties": {"density": {"bar": "met", "least_change_taken_as_resolved": "10%"}, "Young's modulus": {"bar": "missed, with an error in a change of 20%, against a bar of 13% and 44% for predicting no change", "least_change_taken_as_resolved": "22%"}, "refractive index": {"bar": "missed, with an error in a change of 11%, against a bar of 3.5% and 22% for predicting no change", "least_change_taken_as_resolved": "13%"}, "mean bond length": {"bar": "missed, with an error in a change of 2.7% among films, against a bar of 2% and 22% for predicting no change", "least_change_taken_as_resolved": "4%"}, "mean coordination number": {"bar": "missed, with an error in a change of 13% (15% among films), against a bar of 10% and 69% for predicting no change", "least_change_taken_as_resolved": "17%"}}, "failed": {"Tauc gap, between like materials": "an error in a change of 29%, against a bar of 9% and 24% for predicting no change"}}, "atoms_in_the_cell": {"Ge": 17, "In": 12, "Se": 26, "Te": 47}, "density_g_per_cm3": 5.345, "youngs_modulus_gpa": 23.735, "mean_coordination": 2.922, "mean_bond_length_angstrom": 2.67, "formation_energy_ev_per_atom": -0.147, "static_dielectric_constant": 22.722, "refractive_index": 3.645, "tauc_gap_ev": 0.731, "bulk_modulus_gpa": 17.708, "shear_modulus_gpa": 9.296, "electronic_dielectric_constant": 11.808, "hse06_gap_between_levels_at_gamma_ev": 0.983, "failures": [], "structure_from_the_learned_potential": {"cubic_cell_side_angstrom": 14.871, "positions_angstrom": {"Ge": [[10.196, 7.4, 10.215], [11.752, 2.083, 12.471], [6.683, 1.226, 10.786], [1.242, 3.678, 1.174], [10.049, 0.625, 11.199], [7.421, 12.201, 11.747], [7.345, 0.379, 14.726], [3.997, 2.423, 9.466], [11.917, 5.568, 7.5], [0.079, 13.228, 7.397], [9.042, 11.456, 0.038], [13.877, 1.099, 9.708], [1.74, 14.566, 1.371], [3.923, 5.701, 11.23], [3.567, 11.513, 7.037], [6.752, 8.043, 11.168], [0.63, 10.509, 13.57]], "In": [[4.716, 7.075, 14.356], [11.51, 9.898, 7.791], [0.331, 1.236, 12.955], [11.02, 13.988, 7.461], [9.165, 14.671, 1.919], [7.174, 8.961, 1.957], [4.616, 6.489, 3.512], [4.016, 2.523, 13.623], [0.235, 8.856, 7.031], [13.793, 8.25, 10.765], [9.821, 11.813, 4.288], [2.73, 8.964, 10.239]], "Se": [[6.304, 2.961, 9.185], [10.588, 12.44, 1.541], [12.948, 0.827, 14.145], [1.525, 3.565, 13.631], [4.325, 0.926, 11.4], [2.376, 14.731, 14.015], [5.111, 7.053, 9.677], [9.736, 11.712, 7.17], [1.162, 1.714, 2.541], [0.489, 10.413, 11.217], [9.57, 12.604, 12.909], [3.596, 13.46, 2.415], [2.568, 7.225, 12.416], [1.055, 0.373, 10.601], [14.071, 11.011, 8.124], [12.01, 5.93, 9.982], [13.519, 3.003, 11.115], [6.578, 6.509, 1.414], [0.723, 7.286, 9.105], [5.969, 9.093, 13.096], [13.381, 6.997, 13.011], [12.528, 7.843, 6.526], [3.176, 9.252, 7.505], [8.496, 14.061, 4.356], [2.528, 4.213, 10.069], [5.408, 4.79, 12.817]], "Te": [[11.383, 3.166, 4.665], [7.222, 3.223, 3.226], [14.444, 4.485, 7.648], [8.871, 9.087, 4.288], [8.878, 7.892, 8.037], [3.362, 14.513, 4.772], [13.508, 1.883, 7.274], [7.531, 13.909, 9.682], [13.051, 13.853, 5.393], [8.548, 6.294, 11.853], [3.012, 8.843, 1.143], [5.896, 1.749, 5.156], [4.254, 11.277, 10.967], [9.716, 3.584, 0.771], [7.666, 9.947, 9.656], [14.43, 13.071, 1.593], [3.026, 11.104, 14.449], [4.236, 3.741, 6.275], [11.389, 1.861, 2.197], [6.498, 9.476, 5.9], [13.963, 5.025, 1.619], [3.53, 4.94, 1.409], [6.651, 11.55, 1.084], [11.311, 4.441, 13.604], [9.89, 2.622, 9.369], [0.87, 8.621, 4.343], [14.85, 8.136, 14.713], [1.651, 12.258, 5.35], [8.074, 2.116, 12.826], [13.916, 12.543, 13.832], [12.281, 13.928, 10.018], [4.587, 9.365, 3.562], [8.735, 4.765, 5.06], [2.666, 1.467, 7.455], [1.88, 6.176, 5.019], [5.436, 1.724, 1.03], [13.269, 9.822, 1.795], [5.782, 12.196, 5.815], [14.227, 4.66, 4.421], [9.187, 1.161, 7.152], [12.597, 11.203, 4.553], [9.508, 8.844, 14.696], [5.82, 13.55, 13.438], [11.181, 8.082, 1.957], [11.352, 9.722, 10.686], [3.056, 12.942, 9.139], [6.167, 5.98, 5.788]]}}, "structure_relaxed_by_dft": {"cubic_cell_side_angstrom": 14.907, "positions_angstrom": {"Ge": [[10.288, 7.395, 10.313], [11.715, 2.041, 12.355], [6.683, 1.304, 10.759], [1.175, 3.76, 1.194], [10.007, 0.578, 11.111], [7.33, 12.283, 11.742], [7.497, 0.468, 14.716], [3.926, 2.494, 9.621], [11.856, 5.461, 7.618], [0.103, 13.099, 7.319], [9.033, 11.436, 14.891], [13.941, 1.039, 9.635], [1.668, 14.75, 1.342], [3.948, 5.745, 11.36], [3.709, 11.478, 7.063], [6.842, 8.025, 11.332], [0.768, 10.526, 13.489]], "In": [[4.728, 7.049, 14.536], [11.332, 9.835, 7.811], [0.259, 1.383, 12.907], [11.116, 14.019, 7.352], [9.332, 14.721, 1.814], [7.193, 8.968, 2.014], [4.569, 6.548, 3.685], [3.928, 2.475, 13.767], [14.845, 8.767, 7.08], [13.892, 8.2, 10.747], [9.82, 11.847, 4.234], [2.827, 9.036, 10.231]], "Se": [[6.204, 3.067, 9.213], [10.632, 12.399, 1.47], [12.891, 0.748, 14.031], [1.48, 3.667, 13.681], [4.353, 0.958, 11.483], [2.33, 0.026, 14.017], [5.183, 7.064, 9.81], [9.718, 11.787, 7.143], [0.884, 1.776, 2.521], [0.505, 10.414, 11.136], [9.521, 12.603, 12.891], [3.566, 13.765, 2.411], [2.622, 7.356, 12.461], [1.065, 0.337, 10.61], [13.963, 11.01, 8.127], [12.116, 5.919, 10.074], [13.567, 2.945, 11.05], [6.54, 6.475, 1.591], [0.827, 7.304, 9.077], [6.123, 9.022, 13.303], [13.281, 7.246, 13.112], [12.405, 7.76, 6.561], [3.588, 9.202, 7.56], [8.633, 14.162, 4.262], [2.482, 4.301, 10.212], [5.381, 4.782, 12.962]], "Te": [[11.522, 2.947, 4.605], [7.302, 3.352, 3.509], [14.418, 4.411, 7.595], [8.828, 9.129, 4.394], [8.891, 7.889, 8.178], [3.037, 14.467, 4.789], [13.527, 1.832, 7.191], [7.397, 13.983, 9.639], [13.134, 13.766, 5.232], [8.646, 6.232, 11.927], [3.036, 8.933, 1.213], [5.933, 1.763, 5.249], [4.118, 11.497, 11.08], [9.837, 3.556, 0.681], [7.758, 10.019, 9.932], [14.511, 13.1, 1.503], [3.219, 11.016, 14.261], [4.007, 3.601, 6.254], [11.642, 1.859, 2.023], [6.476, 9.441, 6.034], [13.911, 5.112, 1.554], [3.519, 4.841, 1.546], [6.651, 11.524, 1.064], [11.447, 4.405, 13.565], [9.868, 2.607, 9.293], [0.93, 8.616, 4.529], [0.093, 8.167, 14.706], [1.727, 12.002, 5.311], [8.165, 2.159, 12.756], [14.075, 12.55, 13.764], [12.332, 13.929, 9.936], [4.617, 9.454, 3.63], [8.682, 5.068, 5.273], [2.606, 1.572, 7.557], [2.041, 6.171, 5.142], [5.654, 1.887, 0.993], [13.43, 9.782, 1.701], [5.933, 12.267, 5.976], [13.956, 4.623, 4.319], [9.307, 1.193, 6.987], [12.594, 11.144, 4.495], [9.542, 8.8, 14.763], [5.862, 13.709, 13.533], [11.279, 8.147, 1.966], [11.471, 9.743, 10.694], [2.916, 12.928, 9.059], [6.217, 6.155, 6.007]]}}, "run_times": ["melt and quench on a learned NEP in LAMMPS, and an anneal on PET-MAD-S 1.6, 6 runs (98 to 102 atoms): 1,109 to 1,577 s each on 4 vCPUs (AMD EPYC).", "r²SCAN+rVV10 relaxation in VASP, 6 runs (98 to 102 atoms): 630 to 1,327 s each on 16 vCPUs (AMD EPYC, Intel Xeon).", "r²SCAN response to a field in VASP, 4 runs (98 to 102 atoms): 2,803 to 3,778 s each on 16 vCPUs (AMD EPYC, Intel Xeon).", "r²SCAN+rVV10 elastic constants in VASP, 6 runs (98 to 102 atoms): 1,057 to 4,862 s each on 16 vCPUs (AMD EPYC).", "HSE06 levels in VASP, 4 runs (98 to 102 atoms): 203 to 304 s each on 16 vCPUs (AMD EPYC, Intel Xeon).", "r²SCAN optical spectrum in VASP, 4 runs (98 to 102 atoms): 518 to 1,198 s each on 16 vCPUs (AMD EPYC, Intel Xeon).", "r²SCAN+rVV10 force constants in VASP, 3 runs (98 to 102 atoms): 939 to 1,579 s each on 16 vCPUs (AMD EPYC)."]}